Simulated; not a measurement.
{"formula": "Cu2InGaSe4", "space_group": "I-4", "property": "Seebeck coefficient against doping and temperature", "of": {"carriers": "electrons"}, "method": {"name": "Boltzmann equation at a constant relaxation time, on HSE06's bands with spin–orbit coupling, as our own script fitted them to its levels and r²SCAN's", "program": "The DFT code and BoltzTraP2 26.3.1", "known_error": "In our tests on 16 doped crystals with gaps under 1 eV in r²SCAN, it missed 66 measured coefficients by 20 μV/K in the median, and nine in ten by under 70."}, "notes": ["BoltzTraP2 interpolated the bands from 218 k-points that symmetry leaves distinct, and misses further points near the edges by about 1 meV.", "Each mass is that of one parabolic band with as many electrons and the same conductivity or Seebeck coefficient.", "The values without an axis are for grains of all orientations side by side.", "While one sign of carrier conducts, the coefficient depends on how the relaxation time changes with energy, and not on its length. The second set of values has scattering in proportion to the density of states, which in doped crystals missed measurements by more, nearly always falling short, and sometimes had the wrong sign.", "The highest power factor is sought among the dopings of 10¹⁷ to 10²¹ per cm³ that give the coefficient the carriers' own sign, and leave the Fermi level within 0.5 eV of the gap.", "Doping only moves the Fermi level in the static crystal's bands, which is crude at 10²¹ per cm³. Phonon drag and polarons are left out, and whether the crystal can be so doped or so heated isn't calculated.", "The remaining notes are on the crystal's structure and ground state.", "r²SCAN puts Cu's and Ag's filled d levels too high, so such a compound's gap is typically 0.6 to 1.1 eV too narrow, and can close."], "caution": "Some of these results are doubtful; see the notes after them.", "values": {"net_doping_per_cm3": [1e+18, 1e+19, 1e+20, 1e+21], "seebeck_coefficient_microvolt_per_K": {"300 K": [-209, -70, null, null], "600 K": [-300, -130, -42, null], "900 K": [-357, -177, -63, null]}, "seebeck_coefficient_with_scattering_by_density_of_states_microvolt_per_K": {"300 K": [-156, -36, null, null], "600 K": [-239, -76, -3, null], "900 K": [-291, -113, -7, null]}, "seebeck_coefficient_by_axis_microvolt_per_K": {"a": {"300 K": [-208, -70, null, null], "600 K": [-300, -130, -42, null], "900 K": [-357, -177, -63, null]}, "c": {"300 K": [-210, -70, null, null], "600 K": [-300, -129, -41, null], "900 K": [-357, -176, -62, null]}}, "conductivity_over_relaxation_time_1e18_per_ohm_m_s": {"300 K": [0.25, 2.1, null, null], "600 K": [0.22, 2.0, 13, null], "900 K": [0.2, 1.9, 12, null]}, "conductivity_over_relaxation_time_by_axis_1e18_per_ohm_m_s": {"a": {"300 K": [0.26, 2.2, null, null], "600 K": [0.23, 2.1, 13, null], "900 K": [0.21, 1.9, 13, null]}, "c": {"300 K": [0.23, 2.0, null, null], "600 K": [0.21, 1.9, 12, null], "900 K": [0.19, 1.8, 11, null]}}, "undoped_seebeck_coefficient_microvolt_per_K": {"600 K": -630, "900 K": -401}, "undoped_seebeck_coefficient_with_scattering_by_density_of_states_microvolt_per_K": {"600 K": -847, "900 K": -555}, "undoped_seebeck_coefficient_by_axis_microvolt_per_K": {"a": {"600 K": -639, "900 K": -409}, "c": {"600 K": -610, "900 K": -384}}, "undoped_conductivity_over_relaxation_time_1e18_per_ohm_m_s": {"600 K": 0.00019, "900 K": 0.01}, "undoped_conductivity_over_relaxation_time_by_axis_1e18_per_ohm_m_s": {"a": {"600 K": 0.0002, "900 K": 0.01}, "c": {"600 K": 0.00018, "900 K": 0.0097}}, "undoped_carriers_of_each_sign_per_cm3": {"600 K": 740000000000000.0, "900 K": 4.3e+16}, "fermi_level_above_the_conduction_band_bottom_eV": {"300 K": [0.02, 0.14, null, null], "600 K": [-0.04, 0.12, 0.5, null], "900 K": [-0.12, 0.09, 0.48, null]}, "conductivity_mass_in_electron_masses": {"300 K": [0.11, 0.13, null, null], "600 K": [0.13, 0.14, 0.22, null], "900 K": [0.14, 0.15, 0.23, null]}, "seebeck_mass_in_electron_masses": {"300 K": [0.1, 0.11, null, null], "600 K": [0.11, 0.12, 0.15, null], "900 K": [0.12, 0.12, 0.15, null]}, "highest_power_factor_over_relaxation_time_1e10_W_per_m_K2_s": {"300 K": 1.2, "600 K": 3.4, "900 K": 6.1}, "doping_at_that_power_factor_per_cm3": {"300 K": 3e+18, "600 K": 9e+18, "900 K": 2e+19}, "seebeck_coefficient_at_that_power_factor_microvolt_per_K": {"300 K": -129, "600 K": -137, "900 K": -137}, "gap_of_these_bands_eV": 1.03}, "structure": {"cell": {"a": 5.702, "c": 11.402}, "sites": [["Cu", "2a", 0, 0, 0], ["Cu", "2c", 0, 0.5, 0.25], ["In", "2b", 0, 0, 0.5], ["Ga", "2d", 0, 0.5, 0.75], ["Se", "8g", 0.2337, 0.2356, 0.1309]], "relaxed_in": "r²SCAN", "starting_structure": "a calculated one from the Materials Project"}, "ground_state": {"method": "r²SCAN", "program": "dft", "energy_above_hull_meV_per_atom": 4, "magnetic_order": "none"}, "notes_on_the_results": {"notes": ["The bands are r²SCAN's, corrected by a fit to HSE06's own levels at 37 k-points. Near the edges the fit misses a point that is left out of it by about 6 meV, on average.", "The bands have a gap of 1.03 eV, against a gap of 0.27 eV in r²SCAN with spin–orbit coupling.", "Within 0.3 eV of their bottom, the conduction bands have minima at Γ (one valley).", "The undoped values hang on the gap, and the coefficient above all on the assumption that electrons and holes have the same relaxation time. At 600 and 900 K they hold only for a perfect crystal, since a real one's defects can outnumber so few carriers. At 600 K the coefficient can be tens of μV/K off, since the sums count no state over 18 kT from the Fermi level. At 300 K the gap is too wide for the sums to give them.", "A null Seebeck coefficient at one doping is where the Fermi level would lie over 0.5 eV beyond the gap, which wasn't calculated."]}, "run_times": {"this_property": ["r²SCAN+SOC single point with band energies, 7 runs (8 atoms, 5×5×5 k-mesh): from 15 s (bands at 6 k-points) to 39 s (bands at 111 k-points) on 16 vCPUs (AMD EPYC), summing to 2.8 min.", "Gaussian-process model of a hybrid's correction to the bands, 3 runs: 1 s each on 4 vCPUs (AMD EPYC), summing to 3 s.", "HSE06+SOC single point with band energies, 2 runs (8 atoms, 16 k-points, light settings): 3.1 min (bands at 14 k-points) and 3.3 min (bands at 18 k-points) on 16 vCPUs (AMD EPYC).", "BoltzTraP2, band interpolation and Boltzmann transport (8 atoms, 10 bands, 218 irreducible k-points): 12 s on 4 vCPUs (AMD EPYC).", "BoltzTraP2, band interpolation and search for valleys (8 atoms, 10 bands, 218 irreducible k-points): 12 s on 4 vCPUs (AMD EPYC).", "Together these used 2.5 vCPU-hours."]}}